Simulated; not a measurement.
{"formula": "LaAg6Zn6", "space_group": "Immm", "property": "plasma frequency and Fermi velocity", "method": {"name": "r²SCAN", "program": "The DFT code and BoltzTraP2 26.3.1", "known_error": "In our tests on 28 metals, its plasma frequencies missed the measured ones by 13% in the median and were mostly too high, most of all in the magnets Fe and FeSn, at 1.7 and 2.6 times the measured."}, "notes": ["BoltzTraP2 interpolated the bands from 2811 irreducible k-points. The sums over the Fermi surface are at 300 K, without spin–orbit coupling. The plasma frequency is Drude's, unscreened. All electrons are taken to have one mean free path λ, which isn't calculated. Correlations that make electrons heavier are left out."], "values": {"plasma_frequency_eV": 4.85, "rms_fermi_velocity_1e5_m_per_s": 6.2, "resistivity_times_mean_free_path_1e-16_ohm_m2": 14.2, "lowest_plasma_frequency_eV": 4.76, "highest_plasma_frequency_eV": 4.94, "resistivity_times_mean_free_path_along_best_axis_1e-16_ohm_m2": 13.8, "resistivity_times_mean_free_path_along_worst_axis_1e-16_ohm_m2": 14.5}, "structure": {"cell": {"a": 5.117, "b": 9.364, "c": 9.311}, "sites": [["La", "2a", 0, 0, 0], ["Ag", "4g", 0, 0.3489, 0], ["Ag", "4i", 0, 0, 0.3523], ["Ag", "4j", 0.5, 0, 0.2098], ["Zn", "4h", 0, 0.2704, 0.5], ["Zn", "8k", 0.25, 0.25, 0.25]], "relaxed_in": "r²SCAN", "starting_structure": "a calculated one from the Alexandria database"}, "ground_state": {"method": "r²SCAN", "program": "dft", "energy_above_hull_meV_per_atom": 9, "magnetic_order": "none"}, "notes_on_the_results": {"notes": ["The plasma frequency is 4.94 eV along a, 4.86 along b and 4.76 along c, with a root mean square of 4.85. On their own k-mesh, these sums have 0.40 states per eV and atom at the Fermi level.", "The resistivity times λ is 13.8 × 10⁻¹⁶ Ω m² along a, 14.3 along b and 14.5 along c, with a harmonic mean of 14.2."]}, "run_times": {"this_property": ["r²SCAN single point with band energies, 12 runs (13 atoms, 256 k-points): from 11 s (bands at 59 k-points) to 43 s (bands at 937 k-points) on 16 vCPUs (AMD EPYC), summing to 5.8 min.", "BoltzTraP2, band interpolation and Boltzmann transport, 5 runs (13 atoms, 7 bands): from 5 s (59 irreducible k-points) to 42 s (2,811 irreducible k-points) on 4 vCPUs (AMD EPYC), summing to 79 s.", "Together these used 99 vCPU-minutes."]}}